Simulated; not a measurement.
{"formula": "N", "space_group": "Pa-3", "property": "refractive index and optical absorption", "method": {"name": "r²SCAN+rVV10 by independent particles, moved to HSE06's gap, without excitons, local fields, phonons or spin–orbit coupling", "program": "dft", "known_error": "In our tests on three crystals of molecules or rare-gas atoms the refractive index was 6 to 9% too high, partly because their relaxed cells are denser than the measured ones."}, "notes": ["The onsets rest on HSE06's gap, which is too narrow in such crystals, and leave out excitons, which lower a real edge and so take back much of that error, or reverse it. In our two tests, that gap lay 0.3 and 0.4 eV above the measured edge of absorption.", "The remaining notes are on the crystal's structure and ground state.", "In a crystal of molecules, the gap in r²SCAN+rVV10 was typically 35 to 45% narrower than by G₀W₀ in our tests."], "structure": {"cell": {"a": 5.477}, "sites": [["N", "8c", 0.0576, 0.0576, 0.0576]], "relaxed_in": "r²SCAN+rVV10", "starting_structure": "a calculated one from the Materials Project"}, "values": {"refractive_index_at_long_wavelengths": 1.35, "electronic_permittivity": 1.82, "refractive_index_at_589_nm": 1.36, "abbe_number": 81, "onset_of_direct_absorption_at_1_per_μm_eV": 9.97, "onset_above_band_gap_eV": 0.33, "onset_of_direct_absorption_at_10_per_μm_eV": 10.76, "direct_absorption_at_589_nm_per_μm": 0, "efficiency_of_an_ideal_solar_cell_0.5_μm_thick_by_direct_absorption_percent": 0.0}, "measured": ["Measured: electronic permittivity 1.51 (11 K, THz pulsed spectroscopy and FTIR).", "Measured on N2 (Pa-3): refractive index 1.22 (film, at 632.8 nm, 20 K).", "Measured on N2 (Pa-3): refractive index 1.252 (film, at 670 nm, 19 K, two-angle laser interferometry)."], "ground_state": {"method": "r²SCAN+rVV10", "program": "dft", "energy_above_hull_meV_per_atom": 0, "magnetic_order": "none"}, "notes_on_the_results": {"notes": ["Every transition is moved up by 1.68 eV, which makes the least direct gap 9.68 eV, as in HSE06. The band gap in HSE06 is 9.65 eV, and without phonons nothing is absorbed between the two.", "The transition across r²SCAN+rVV10's least direct gap, at Γ, is forbidden or nearly so: its Kane energy 2|p|²/m is under 0.01 eV. The first transition at that point whose mean Kane energy is 1 eV or more lies 1.22 eV higher.", "Up to 17 eV, the mean ε₂, smoothed, has peaks of 6.4 at 12.0 eV, 4.1 at 14.4 eV and 1.0 at 16.0 eV."]}, "run_times": {"this_property": ["HSE06 single point (8 atoms, 32 k-points): 8 s on 16 vCPUs (AMD EPYC).", "r²SCAN+rVV10 single point with independent-particle optics, 2 runs (8 atoms, 5×5×5 k-mesh): 6 s (1 k-point for the optics, 26 empty bands) and 22 s (40 empty bands) on 4 vCPUs.", "Together these used 4.0 vCPU-minutes."]}}